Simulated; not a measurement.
{"formula": "CuIrTeO6", "space_group": "P-31c", "property": "effective masses", "method": {"name": "HSE06 without spin–orbit coupling or phonons, as the bare bands' conductivity masses, averaged over each edge's carriers at 300 K", "program": "dft"}, "notes": ["Spin–orbit coupling on its heavy atoms can change the masses markedly.", "Coordinates of k are in the reciprocal axes of the conventional cell.", "The remaining notes are on the crystal's structure and ground state.", "r²SCAN binds monovalent Cu in oxides too weakly against divalent Cu and the metal, by about 0.1 eV for each Cu atom in our test against measurement. So it makes Cu₂O unstable against CuO and Cu, though the real one is stable.", "Without a U, r²SCAN can turn an insulating oxide or halide with moments into a metal.", "The magnetic orders were compared without spin–orbit coupling, which is strong on Ir, and can change which is lowest.", "r²SCAN can give a metal moments that are too large, or that the real one lacks, and can choose the wrong order."], "caution": "Some of these results are doubtful; see the notes after them.", "structure": {"cell": {"a": 5.143, "c": 8.776}, "sites": [["Cu", "2b", 0, 0, 0], ["Ir", "2c", "1/3", "2/3", 0.25], ["Te", "2d", "2/3", "1/3", 0.25], ["O", "12i", -0.0034, 0.3481, 0.1308]], "relaxed_in": "r²SCAN", "starting_structure": "a calculated one from the Alexandria database"}, "values": {"electron_mass_mₑ": 0.65, "electron_mass_in_the_lightest_direction_mₑ": 0.47, "electron_mass_in_the_heaviest_direction_mₑ": 2.9, "electron_density_of_states_mass_mₑ": 0.52, "effective_density_of_conduction_states_at_300_K_per_cm3": 9.5e+18, "hole_mass_mₑ": 2.1, "hole_mass_in_the_lightest_direction_mₑ": 1.8, "hole_mass_in_the_heaviest_direction_mₑ": 3.0, "hole_density_of_states_mass_mₑ": 2.7, "effective_density_of_valence_states_at_300_K_per_cm3": 1.1e+20}, "ground_state": {"method": "r²SCAN", "program": "dft", "energy_above_hull_meV_per_atom": 93, "magnetic_order": "ferromagnetic", "kind_of_order_is_decided_in_this_method": false}, "notes_on_the_results": {"notes": ["Electrons at 300 K, from the DFT code's levels in HSE06, without spin–orbit coupling, which isn't set up here for magnets. The sums are on a k-mesh of 6,272 points, which is filled where there are carriers. HSE06's levels were found at 332 distinct points, and give a gap of 0.29 eV. The electrons lie in one valley at Γ.", "Over all their valleys, the conductivity mass is 0.47 mₑ in the ab plane and 2.94 along c, with a harmonic mean of 0.65. The density-of-states mass is 0.52 mₑ, and so the complexity factor is 0.7, which is that mass over the conductivity mass's harmonic mean in all three directions, both unrounded, to the power 3/2. Among the calculated states within 0.1 eV of the edge, the next band of its spin lies at least 0.10 eV higher at the same wavevector.", "The electrons' edge is of the minority spin. The density-of-states mass is that of one band with both spins which would hold as many carriers. In these bands the largest site moment is 0.82 μB, against r²SCAN's 0.63 μB. The masses are averaged over any magnetic domains, with the moments held in their order, which a real crystal may have lost at 300 K.", "The least direct gap is only 0.44 eV. Light masses often go nearly as that gap, and then share HSE06's error in it. Their mean at 300 K can be well above the mass at the edge itself.", "Holes at 300 K, from the DFT code's levels in HSE06, without spin–orbit coupling, which isn't set up here for magnets. The sums are on a k-mesh of 1,536 points, which is filled where there are carriers. HSE06's levels were found at 1,143 distinct points, and give a gap of 0.29 eV. Of the holes, 74% lie in two valleys near k = (0.35, 0, 0), 13% in one valley at M, 0.03 eV further from the gap and 13% in one valley at M, 0.03 eV further from the gap.", "Over all their valleys, the conductivity mass is 1.78 mₑ in the ab plane and 2.95 along c, with a harmonic mean of 2.05. The density-of-states mass is 2.68 mₑ, and so the complexity factor is 1.5, which is that mass over the conductivity mass's harmonic mean in all three directions, both unrounded, to the power 3/2. Somewhere among the calculated states within 0.1 eV of the edge and the valleys within 0.2 eV, the band meets the next of its spin.", "HSE06 can misplace one valley against another by 0.1 eV. The assured values, the least that are left with any one moved that far, though none beyond 0.2 eV is moved towards the edge, are 1.56 mₑ for the density-of-states mass and 0.7 for the complexity factor. With such a move either way, of the farther valleys too, or with none, the conductivity mass is estimated at 1.74 to 1.80 mₑ in whichever direction is then lightest, and 2.30 to 3.29 in the heaviest.", "The holes' edge is of the minority spin. The density-of-states mass is that of one band with both spins which would hold as many carriers. In these bands the largest site moment is 0.82 μB, against r²SCAN's 0.63 μB. The masses are averaged over any magnetic domains, with the moments held in their order, which a real crystal may have lost at 300 K.", "HSE06 can hold up moments and open a false gap in a compound of a 4d or 5d metal that is really a metal, as many ruthenates and molybdates are.", "The remaining notes are on the crystal's structure and ground state.", "The magnetic order is undecided, since the lowest states are too close to rank with confidence.", "The Cu and Ir ions lie on a symmetry axis and, by a rough count from the net moment, may have their d level partly filled, and no run started from a Jahn–Teller distortion that alternates from ion to ion. So r²SCAN could have missed a gap that needs such a distortion, or an order of the orbitals or charges.", "Spin–orbit coupling takes the ground state's density of states at the Fermi level from 0.38 to 0.46 per eV per atom."], "on_the_method": {"known_error": "We have no test on magnets or on so narrow a gap, and in our tests on 15 crystals without moments and with gaps over 1 eV, HSE06's electron masses were typically 10% from the measured ones, while holes' are less sure."}}, "run_times": {"this_property": ["HSE06 single point with band energies, with its SCF unconverged (18 atoms, 75 k-points, bands at 12 k-points, spin-polarised): 92 s on 16 vCPUs (Intel Xeon).", "HSE06 single point with band energies, 194 runs (18 atoms, 75 k-points, spin-polarised): from 4.8 min (bands at 3 k-points) to 28 min (bands at 8 k-points) on 16 vCPUs, summing to 34 h.", "PBEsol+U single point, 9 runs (18 atoms, 18 k-points, spin-polarised): 6 s to 1.9 min each on 4 vCPUs (AMD EPYC), summing to 5.4 min.", "PBEsol+U search for the lowest filling of the orbitals (18 atoms, 18 k-points, spin-polarised, light settings): 3.5 min on 4 vCPUs (AMD EPYC).", "Together these used 540 vCPU-hours."]}}